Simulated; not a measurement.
{"material": "ZrGe₂ on AlP(110)", "family": "semiconductors under one contact", "design": {"semiconductor": "AlP", "face": "(110)", "contact": "ZrGe2"}, "name": "ZrGe₂ on AlP(110)", "semiconductor": "AlP", "semiconductor_face": "(110)", "contact": "ZrGe2", "contact_structure": "C49", "contact_space_group": "Cmcm", "spin": "none, so any magnetic order is left out", "terminating_element": null, "segregated_element": null, "method": "Periodic cells of alternating semiconductor and contact, each with two interfaces and its own orientation of the contact, which takes the strain. The learned potential PET-MAD chose each cell's endings and arrangement. Our DFT code then relaxed all but the semiconductor's middle in r²SCAN (PAW, 480 eV). A barrier joins r²SCAN's Fermi level to the bulk's HSE06 band edges through the electrostatic potential in that middle, with spin–orbit coupling in the valence edge. It and the interface energy are means of the cell's two interfaces. The interface energy is against the bulk semiconductor and the strained contact, whose strain energy is the learned potential's, at the chemical potentials given, which are in the middle of any range that is left free, and against the pure element for any added atoms. That with no reservoir has each cell at the potentials that favour it least, of those that the two crystals allow. A relaxation has settled once its forces are under 0.12 eV/Å and the next step promises under 0.03 eV, or once they are under 0.35 eV/Å and two steps have gained under 0.03 eV.", "check_against_measurements": {"summary": "The calculated electron barriers were compared with 84 published values, for cleanly laid metals and a few silicides on 16 semiconductors, and their difference between two semiconductors under one contact was 0.42 eV off (root mean square), or 0.38 eV without two partly finished cases. Diamond, SiC, GaN and ZnO were then set aside, as their barriers had been 0.6 to 1.2 eV off in separate checks of changing the contact, and on the other eleven it was 0.30 eV off, against 0.58 eV for predicting none, with barriers that were 0.16 eV too low on average, and nearly 0.4 eV on ZnS, ZnTe and CdTe. The difference between two contacts on one III–V crystal was worse than predicting none, and so was that between two nitrides or other such compounds on Si or Ge. On Ge, counting a later comparison, six of the seven contacts that were calculated under 0.35 eV measure 0.49 to 0.60. The ordered alloys, InAs, GaSb, AlSb, AlP, BP, BAs, BeTe, CdSe, the polar faces of CdS, compound contacts on any of these but Si and Ge, hole barriers, interface energies and the effect of changing the face are unchecked.", "properties": {"electron barrier": {"bar": "missed, with an error in a change of 0.42 eV, against a bar of 0.40 and 1.50 for predicting no change, once two partly finished cases are counted", "least_change_taken_as_resolved": "0.45 eV"}}, "failed": {"a barrier's change between two contacts on one III–V crystal": "an error in a change of 0.22 eV, against a bar of 0.40 and 0.17 for predicting no change", "a barrier's change between two nitrides or other such compounds on Si or Ge": "an error in a change of 0.36 eV, against a bar of 0.40 and 0.26 for predicting no change"}}, "notes": ["every interface is clean and at 0 K; the search lets the outer 3 to 4 Å of each crystal mix, which for a reactive metal can take up most or all of the contact, as that may be only 11 Å thick", "the search is short and can miss the lowest arrangement, and the barriers have no image lowering or band bending", "the k-mesh is shifted to leave out the zone's centre, so states at a band's very edge aren't sampled; a negative barrier means that the Fermi level lies in the band, and its size is rough", "VASP supplied the band edges' small steps from the k-mesh to the true extrema, and the spin–orbit shift"], "caution": "Some of these results are doubtful; see the notes after them.", "electron_barrier_eV": 0.7, "hole_barrier_eV": 1.56, "hse06_band_gap_eV": 2.26, "interface_energy_J_per_m2": 0.76, "interface_energy_with_no_reservoir_J_per_m2": 1.5, "values_are": "means over the cells", "cells_without_a_result": 0, "barrier_standard_error_eV": 0.08, "barrier_standard_error_is": "from these cells' scatter", "chemical_potentials_against_the_elements_eV": {"Al": -0.75, "P": -0.75, "Zr": -0.94, "Ge": -0.47}, "cells": [{"contact_face": "(010)", "contact_strains_percent": [1.6, -3.3], "area_angstrom2": 84.7, "formula": "Al60Ge36P60Zr26", "electron_barrier_eV": 0.54, "hole_barrier_eV": 1.72, "interface_energy_J_per_m2": 0.65, "rough_electron_barriers_at_the_semiconductors_upper_and_lower_faces_from_the_field_in_its_middle_eV": [0.29, 0.79], "k_mesh": [4, 2, 1], "largest_force_eV_per_angstrom": 0.053, "relaxation_settled": true, "thickest_mixed_layer_angstrom": 0.0, "contact_atoms": 62, "contact_atoms_over_3.6_angstrom_from_the_semiconductors": 38, "structure_from_the_learned_potential": {"lattice_angstrom": [[7.738, 0.0, 0.0], [0.0, 10.944, 0.0], [-1.958, -1.04, 42.542]], "species": ["Ge", "Ge", "Ge", "Ge", "Ge", "Ge", "Ge", "Ge", "Ge", "Ge", "Zr", "Zr", "Zr", "Zr", "Zr", "Zr", "Ge", "Ge", "P", "P", "P", "P", "Al", "Al", "Al", "Al", "Al", "Al", "P", "P", "Al", "Al", "P", "P", "P", "P", "P", "P", "Al", "Al", "Al", "Al", "Al", "Al", "Al", "Al", "P", "P", "P", "P", "Al", "P", "Al", "P", "Al", "P", "Al", "P", "Al", "P", "Al", "P", "Al", "P", "Al", "P", "Al", "P", "Al", "P", "Al", "P", "Al", "P", "Al", "P", "Al", "P", "Al", "P", "Al", "P", "Al", "P", "Al", "P", "Al", "P", "Al", "P", "Al", "P", "Al", "P", "Al", "P", "Al", "P", "Al", "P", "Al", "P", "Al", "P", "Al", "P", "P", "P", "P", "P", "Al", "Al", "Al", "Al", "Al", "Al", "Al", "Al", "P", "P", "P", "P", "Al", "Al", "P", "P", "P", "P", "Al", "Al", "P", "P", "Al", "Al", "Al", "Al", "P", "P", "Zr", "Zr", "Zr", "Zr", "Zr", "Zr", "Zr", "Zr", "Ge", "Ge", "Ge", "Ge", "Ge", "Ge", "Ge", "Ge", "Ge", "Ge", "Ge", "Ge", "Zr", "Zr", "Zr", "Zr", "Zr", "Zr", "Ge", "Ge", "Ge", "Ge", "Ge", "Ge", "Ge", "Ge", "Ge", "Ge", "Ge", "Ge", "Zr", "Zr", "Zr", "Zr", "Zr", "Zr"], "cartesian_positions_angstrom": [[3.884, 4.09, -18.286], [0.015, 4.09, -18.285], [0.016, 7.818, -18.143], [3.885, 7.82, -18.142], [0.017, 0.282, -18.022], [3.886, 0.277, -18.018], [3.886, 2.34, -16.501], [7.755, 2.34, -16.499], [3.888, 5.881, -16.475], [7.757, 5.882, -16.474], [5.82, 7.778, -16.017], [1.953, 7.778, -16.017], [5.821, 0.498, -15.878], [1.952, 0.498, -15.878], [5.822, 4.108, -15.615], [1.954, 4.108, -15.615], [7.756, 9.632, -15.594], [3.886, 9.633, -15.583], [1.948, 6.595, -13.652], [5.817, 6.595, -13.652], [1.948, 1.874, -13.625], [5.817, 1.874, -13.625], [7.754, 0.395, -13.49], [3.884, 0.395, -13.488], [3.885, 5.192, -13.485], [0.016, 5.192, -13.485], [5.814, 8.162, -11.785], [1.944, 8.162, -11.784], [0.01, 9.598, -11.805], [3.879, 9.598, -11.804], [1.946, 2.795, -11.449], [5.815, 2.795, -11.449], [3.881, 4.106, -11.408], [7.75, 4.106, -11.408], [5.812, 6.932, -9.72], [1.943, 6.932, -9.72], [1.942, 1.279, -9.665], [5.812, 1.279, -9.665], [3.877, 10.859, -9.723], [0.007, 10.859, -9.724], [3.878, 5.564, -9.595], [0.008, 5.564, -9.595], [1.94, 2.725, -7.747], [5.809, 2.725, -7.747], [5.809, 8.226, -7.737], [1.94, 8.226, -7.737], [3.875, 9.576, -7.74], [0.006, 9.576, -7.741], [3.875, 4.109, -7.727], [0.006, 4.109, -7.727], [0.003, 0.007, -5.803], [5.807, 6.839, -5.815], [0.002, 5.472, -5.791], [5.807, 1.371, -5.808], [3.872, 0.007, -5.803], [1.937, 6.839, -5.815], [3.872, 5.472, -5.791], [1.938, 1.371, -5.808], [1.935, 2.736, -3.869], [0.0, 9.576, -3.869], [1.935, 8.208, -3.869], [0.0, 4.104, -3.869], [5.804, 2.736, -3.869], [3.869, 9.576, -3.869], [5.804, 8.208, -3.869], [3.869, 4.104, -3.869], [3.869, 5.472, -1.935], [1.935, 1.368, -1.935], [3.869, 10.944, -1.935], [1.935, 6.84, -1.935], [0.0, 5.472, -1.935], [5.804, 1.368, -1.935], [0.0, 10.944, -1.935], [5.804, 6.84, -1.935], [5.804, 8.208, 0.0], [3.869, 4.104, 0.0], [5.804, 2.736, 0.0], [3.869, 9.576, 0.0], [1.935, 8.208, 0.0], [0.0, 4.104, 0.0], [1.935, 2.736, 0.0], [0.0, 9.576, 0.0], [0.0, 0.0, 1.935], [5.804, 6.84, 1.935], [0.0, 5.472, 1.935], [5.804, 1.368, 1.935], [3.869, 0.0, 1.935], [1.935, 6.84, 1.935], [3.869, 5.472, 1.935], [1.935, 1.368, 1.935], [1.935, 2.736, 3.869], [0.0, 9.576, 3.869], [1.935, 8.208, 3.869], [0.0, 4.104, 3.869], [5.804, 2.736, 3.869], [3.869, 9.576, 3.869], [5.804, 8.208, 3.869], [3.869, 4.104, 3.869], [3.866, 5.474, 5.792], [1.932, 1.349, 5.793], [3.865, -0.013, 5.804], [1.932, 6.839, 5.817], [-0.003, 5.474, 5.792], [5.801, 1.349, 5.793], [-0.004, -0.013, 5.804], [5.801, 6.839, 5.817], [7.733, 4.084, 7.731], [3.864, 4.084, 7.731], [3.862, 9.567, 7.766], [7.732, 9.567, 7.766], [1.929, 2.718, 7.699], [5.798, 2.718, 7.699], [1.927, 8.206, 7.741], [5.797, 8.206, 7.741], [7.728, 5.488, 9.618], [3.859, 5.488, 9.618], [3.859, 10.91, 9.718], [7.729, 10.91, 9.718], [5.794, 1.335, 9.632], [1.925, 1.335, 9.632], [1.925, 6.83, 9.693], [5.794, 6.83, 9.693], [5.795, 2.78, 11.457], [1.926, 2.78, 11.457], [7.728, 4.172, 11.604], [3.859, 4.172, 11.604], [7.726, 9.527, 11.668], [3.857, 9.527, 11.668], [1.922, 8.166, 11.651], [5.791, 8.166, 11.651], [1.924, 1.203, 13.288], [5.793, 1.203, 13.288], [3.854, 5.667, 13.561], [7.723, 5.667, 13.561], [-0.009, 10.671, 13.763], [3.86, 10.671, 13.764], [1.917, 7.031, 13.736], [5.787, 7.031, 13.736], [7.728, 2.862, 13.938], [3.859, 2.862, 13.938], [5.791, 4.899, 15.777], [1.922, 4.899, 15.777], [1.923, 8.481, 15.981], [5.792, 8.481, 15.981], [1.922, 1.184, 16.01], [5.791, 1.184, 16.01], [7.726, 10.282, 16.346], [3.857, 10.282, 16.347], [7.727, 6.662, 16.574], [3.857, 6.662, 16.574], [7.726, 3.053, 16.61], [3.857, 3.053, 16.61], [7.732, 1.17, 18.291], [3.862, 1.17, 18.291], [7.732, 8.528, 18.308], [3.862, 8.528, 18.308], [7.731, 4.856, 18.35], [3.862, 4.856, 18.35], [5.796, 6.68, 19.107], [1.927, 6.68, 19.107], [5.797, 10.332, 19.15], [1.928, 10.332, 19.15], [5.796, 3.016, 19.127], [1.927, 3.016, 19.127], [7.732, 6.678, 21.297], [3.862, 6.678, 21.297], [7.733, 10.329, 21.32], [3.863, 10.329, 21.32], [7.731, 3.015, 21.317], [3.862, 3.015, 21.317], [5.798, 4.859, 21.329], [1.929, 4.859, 21.329], [5.798, 8.5, 21.316], [1.929, 8.499, 21.316], [5.798, 1.19, 21.358], [1.929, 1.19, 21.358], [7.729, 4.885, 23.505], [3.86, 4.885, 23.505], [7.73, 8.507, 23.461], [3.862, 8.507, 23.461], [7.73, 1.174, 23.554], [3.861, 1.174, 23.554]]}, "structure_relaxed_in_r2scan": {"lattice_angstrom": [[7.738, 0.0, 0.0], [0.0, 10.944, 0.0], [-1.951, -0.994, 42.562]], "species": ["Ge", "Ge", "Ge", "Ge", "Ge", "Ge", "Ge", "Ge", "Ge", "Ge", "Zr", "Zr", "Zr", "Zr", "Zr", "Zr", "Ge", "Ge", "P", "P", "P", "P", "Al", "Al", "Al", "Al", "Al", "Al", "P", "P", "Al", "Al", "P", "P", "P", "P", "P", "P", "Al", "Al", "Al", "Al", "Al", "Al", "Al", "Al", "P", "P", "P", "P", "Al", "P", "Al", "P", "Al", "P", "Al", "P", "Al", "P", "Al", "P", "Al", "P", "Al", "P", "Al", "P", "Al", "P", "Al", "P", "Al", "P", "Al", "P", "Al", "P", "Al", "P", "Al", "P", "Al", "P", "Al", "P", "Al", "P", "Al", "P", "Al", "P", "Al", "P", "Al", "P", "Al", "P", "Al", "P", "Al", "P", "Al", "P", "Al", "P", "P", "P", "P", "P", "Al", "Al", "Al", "Al", "Al", "Al", "Al", "Al", "P", "P", "P", "P", "Al", "Al", "P", "P", "P", "P", "Al", "Al", "P", "P", "Al", "Al", "Al", "Al", "P", "P", "Zr", "Zr", "Zr", "Zr", "Zr", "Zr", "Zr", "Zr", "Ge", "Ge", "Ge", "Ge", "Ge", "Ge", "Ge", "Ge", "Ge", "Ge", "Ge", "Ge", "Zr", "Zr", "Zr", "Zr", "Zr", "Zr", "Ge", "Ge", "Ge", "Ge", "Ge", "Ge", "Ge", "Ge", "Ge", "Ge", "Ge", "Ge", "Zr", "Zr", "Zr", "Zr", "Zr", "Zr"], "cartesian_positions_angstrom": [[3.878, 4.09, -18.282], [0.008, 4.09, -18.281], [0.008, 7.799, -18.171], [3.878, 7.8, -18.17], [0.008, 0.29, -18.075], [3.878, 0.29, -18.075], [3.877, 2.337, -16.489], [7.746, 2.337, -16.489], [3.878, 5.876, -16.48], [7.747, 5.877, -16.479], [5.812, 7.758, -15.989], [1.943, 7.758, -15.989], [5.812, 0.493, -15.921], [1.943, 0.493, -15.921], [5.812, 4.088, -15.597], [1.943, 4.088, -15.597], [7.747, 9.599, -15.645], [3.878, 9.599, -15.64], [1.942, 6.577, -13.635], [5.811, 6.577, -13.635], [1.942, 1.886, -13.645], [5.811, 1.886, -13.645], [7.746, 0.404, -13.538], [3.877, 0.404, -13.537], [3.876, 5.162, -13.479], [0.007, 5.162, -13.479], [5.81, 8.194, -11.814], [1.94, 8.194, -11.814], [0.006, 9.636, -11.816], [3.875, 9.636, -11.815], [1.941, 2.764, -11.454], [5.81, 2.764, -11.454], [3.875, 4.078, -11.405], [7.744, 4.078, -11.405], [5.808, 6.942, -9.744], [1.939, 6.942, -9.744], [1.939, 1.278, -9.644], [5.808, 1.278, -9.644], [3.874, 10.861, -9.733], [0.005, 10.861, -9.734], [3.874, 5.567, -9.624], [0.005, 5.567, -9.624], [1.938, 2.734, -7.751], [5.807, 2.734, -7.751], [5.807, 8.22, -7.753], [1.938, 8.22, -7.753], [3.873, 9.572, -7.744], [0.003, 9.572, -7.744], [3.872, 4.122, -7.733], [0.003, 4.122, -7.733], [0.002, 0.005, -5.815], [5.806, 6.843, -5.812], [0.002, 5.472, -5.798], [5.806, 1.375, -5.804], [3.871, 0.005, -5.815], [1.936, 6.843, -5.812], [3.871, 5.472, -5.798], [1.936, 1.375, -5.804], [1.935, 2.736, -3.869], [0.0, 9.576, -3.869], [1.935, 8.208, -3.869], [0.0, 4.104, -3.869], [5.804, 2.736, -3.869], [3.869, 9.576, -3.869], [5.804, 8.208, -3.869], [3.869, 4.104, -3.869], [3.869, 5.472, -1.935], [1.935, 1.368, -1.935], [3.869, 10.944, -1.935], [1.935, 6.84, -1.935], [0.0, 5.472, -1.935], [5.804, 1.368, -1.935], [0.0, 10.944, -1.935], [5.804, 6.84, -1.935], [5.804, 8.208, 0.0], [3.869, 4.104, 0.0], [5.804, 2.736, 0.0], [3.869, 9.576, 0.0], [1.935, 8.208, 0.0], [0.0, 4.104, 0.0], [1.935, 2.736, 0.0], [0.0, 9.576, 0.0], [0.0, 0.0, 1.935], [5.804, 6.84, 1.935], [0.0, 5.472, 1.935], [5.804, 1.368, 1.935], [3.869, 0.0, 1.935], [1.935, 6.84, 1.935], [3.869, 5.472, 1.935], [1.935, 1.368, 1.935], [1.935, 2.736, 3.869], [0.0, 9.576, 3.869], [1.935, 8.208, 3.869], [0.0, 4.104, 3.869], [5.804, 2.736, 3.869], [3.869, 9.576, 3.869], [5.804, 8.208, 3.869], [3.869, 4.104, 3.869], [3.868, 5.473, 5.797], [1.933, 1.351, 5.796], [3.868, -0.017, 5.815], [1.933, 6.844, 5.814], [-0.002, 5.473, 5.797], [5.802, 1.351, 5.796], [-0.002, -0.017, 5.815], [5.802, 6.844, 5.814], [7.735, 4.078, 7.722], [3.866, 4.078, 7.722], [3.866, 9.579, 7.775], [7.736, 9.579, 7.775], [1.932, 2.709, 7.723], [5.801, 2.709, 7.723], [1.932, 8.211, 7.753], [5.801, 8.211, 7.753], [7.734, 5.474, 9.614], [3.865, 5.474, 9.614], [3.865, 10.908, 9.751], [7.734, 10.908, 9.751], [5.799, 1.344, 9.663], [1.93, 1.344, 9.663], [1.93, 6.818, 9.681], [5.799, 6.818, 9.681], [5.798, 2.764, 11.526], [1.929, 2.764, 11.526], [7.732, 4.165, 11.603], [3.863, 4.165, 11.603], [7.732, 9.498, 11.663], [3.863, 9.498, 11.663], [1.928, 8.147, 11.648], [5.798, 8.147, 11.648], [1.928, 1.11, 13.305], [5.798, 1.11, 13.305], [3.862, 5.603, 13.58], [7.731, 5.603, 13.58], [-0.006, 10.552, 13.819], [3.863, 10.551, 13.819], [1.927, 6.98, 13.718], [5.796, 6.98, 13.718], [7.732, 2.795, 13.926], [3.863, 2.795, 13.926], [5.796, 4.89, 15.78], [1.927, 4.89, 15.78], [1.927, 8.525, 15.897], [5.796, 8.525, 15.897], [1.927, 1.211, 16.05], [5.796, 1.211, 16.05], [7.731, 10.306, 16.408], [3.862, 10.306, 16.408], [7.731, 6.702, 16.584], [3.862, 6.702, 16.585], [7.731, 3.065, 16.653], [3.862, 3.065, 16.653], [7.731, 1.201, 18.354], [3.861, 1.201, 18.354], [7.73, 8.576, 18.342], [3.861, 8.576, 18.342], [7.731, 4.9, 18.37], [3.861, 4.9, 18.37], [5.796, 6.719, 19.083], [1.927, 6.719, 19.083], [5.796, 10.372, 19.177], [1.927, 10.372, 19.177], [5.796, 3.064, 19.136], [1.927, 3.064, 19.136], [7.73, 6.708, 21.283], [3.861, 6.708, 21.283], [7.73, 10.379, 21.348], [3.861, 10.379, 21.348], [7.731, 3.062, 21.34], [3.861, 3.062, 21.34], [5.796, 4.904, 21.336], [1.927, 4.904, 21.336], [5.796, 8.524, 21.336], [1.927, 8.524, 21.336], [5.796, 1.25, 21.37], [1.927, 1.25, 21.37], [7.73, 4.924, 23.52], [3.861, 4.924, 23.52], [7.73, 8.528, 23.485], [3.861, 8.528, 23.485], [7.73, 1.234, 23.581], [3.861, 1.234, 23.581]]}}, {"contact_face": "(010)", "contact_strains_percent": [2.6, -4.3], "area_angstrom2": 84.7, "formula": "Al60Ge36P60Zr24", "electron_barrier_eV": 0.76, "hole_barrier_eV": 1.5, "interface_energy_J_per_m2": 0.67, "k_mesh": [4, 2, 1], "largest_force_eV_per_angstrom": 0.083, "relaxation_settled": true, "thickest_mixed_layer_angstrom": 0.0, "contact_atoms": 60, "contact_atoms_over_3.6_angstrom_from_the_semiconductors": 36, "structure_from_the_learned_potential": {"lattice_angstrom": [[7.738, 0.0, 0.0], [0.0, 10.944, 0.0], [1.91, 3.644, 42.484]], "species": ["Ge", "Ge", "Ge", "Ge", "Ge", "Ge", "Ge", "Ge", "Ge", "Ge", "Zr", "Zr", "Zr", "Zr", "Zr", "Zr", "Ge", "Ge", "P", "P", "P", "P", "Al", "Al", "Al", "Al", "Al", "Al", "P", "P", "Al", "Al", "P", "P", "P", "P", "P", "P", "Al", "Al", "Al", "Al", "Al", "Al", "Al", "Al", "P", "P", "P", "P", "Al", "P", "Al", "P", "Al", "P", "Al", "P", "Al", "P", "Al", "P", "Al", "P", "Al", "P", "Al", "P", "Al", "P", "Al", "P", "Al", "P", "Al", "P", "Al", "P", "Al", "P", "Al", "P", "Al", "P", "Al", "P", "Al", "P", "Al", "P", "Al", "P", "Al", "P", "Al", "P", "Al", "P", "Al", "P", "Al", "P", "Al", "P", "Al", "P", "P", "P", "P", "P", "Al", "Al", "Al", "Al", "Al", "Al", "Al", "Al", "P", "P", "P", "P", "P", "P", "Al", "Al", "P", "P", "Al", "Al", "Al", "Al", "Al", "Al", "P", "P", "P", "P", "Ge", "Ge", "Zr", "Zr", "Zr", "Zr", "Zr", "Zr", "Ge", "Ge", "Ge", "Ge", "Ge", "Ge", "Ge", "Ge", "Ge", "Ge", "Zr", "Zr", "Zr", "Zr", "Zr", "Zr", "Ge", "Ge", "Ge", "Ge", "Ge", "Ge", "Ge", "Ge", "Ge", "Ge", "Ge", "Ge", "Zr", "Zr", "Zr", "Zr", "Zr", "Zr"], "cartesian_positions_angstrom": [[1.951, 0.462, -18.255], [5.82, 0.462, -18.256], [5.819, 7.785, -18.213], [1.95, 7.785, -18.213], [5.818, 4.134, -18.129], [1.949, 4.134, -18.129], [0.02, 0.468, -16.518], [3.889, 0.468, -16.518], [7.755, 7.759, -16.498], [3.886, 7.759, -16.498], [5.824, 2.37, -15.997], [1.955, 2.37, -15.996], [5.823, 5.874, -15.905], [1.954, 5.874, -15.905], [1.954, 9.585, -15.642], [5.824, 9.585, -15.642], [3.887, 4.098, -15.193], [0.018, 4.098, -15.193], [5.818, 7.35, -13.654], [1.948, 7.35, -13.654], [5.818, 1.117, -13.654], [1.948, 1.117, -13.654], [0.016, 10.656, -13.506], [3.885, 10.656, -13.506], [3.884, 5.914, -13.433], [7.753, 5.914, -13.433], [1.944, 2.693, -11.792], [5.814, 2.693, -11.792], [3.879, 4.135, -11.787], [7.749, 4.135, -11.787], [5.815, 8.27, -11.462], [1.946, 8.27, -11.462], [7.75, 9.58, -11.422], [3.881, 9.58, -11.422], [1.943, 1.461, -9.724], [5.812, 1.461, -9.724], [5.812, 6.755, -9.669], [1.942, 6.755, -9.669], [3.876, 5.39, -9.706], [7.746, 5.391, -9.706], [0.008, 11.036, -9.605], [3.877, 11.036, -9.605], [5.809, 8.199, -7.75], [1.94, 8.199, -7.75], [5.809, 2.75, -7.737], [1.94, 2.75, -7.737], [3.875, 4.099, -7.732], [7.744, 4.099, -7.732], [3.875, 9.583, -7.733], [0.006, 9.583, -7.733], [0.002, -0.002, -5.793], [5.807, 6.844, -5.81], [0.003, 5.48, -5.8], [5.807, 1.365, -5.814], [3.872, -0.002, -5.793], [1.938, 6.844, -5.81], [3.872, 5.48, -5.8], [1.938, 1.365, -5.814], [1.935, 2.736, -3.869], [0.0, 9.576, -3.869], [1.935, 8.208, -3.869], [0.0, 4.104, -3.869], [5.804, 2.736, -3.869], [3.869, 9.576, -3.869], [5.804, 8.208, -3.869], [3.869, 4.104, -3.869], [3.869, 5.472, -1.935], [1.935, 1.368, -1.935], [3.869, 10.944, -1.935], [1.935, 6.84, -1.935], [0.0, 5.472, -1.935], [5.804, 1.368, -1.935], [0.0, 10.944, -1.935], [5.804, 6.84, -1.935], [5.804, 8.208, 0.0], [3.869, 4.104, 0.0], [5.804, 2.736, 0.0], [3.869, 9.576, 0.0], [1.935, 8.208, 0.0], [0.0, 4.104, 0.0], [1.935, 2.736, 0.0], [0.0, 9.576, 0.0], [0.0, 0.0, 1.935], [5.804, 6.84, 1.935], [0.0, 5.472, 1.935], [5.804, 1.368, 1.935], [3.869, 0.0, 1.935], [1.935, 6.84, 1.935], [3.869, 5.472, 1.935], [1.935, 1.368, 1.935], [1.935, 2.736, 3.869], [0.0, 9.576, 3.869], [1.935, 8.208, 3.869], [0.0, 4.104, 3.869], [5.804, 2.736, 3.869], [3.869, 9.576, 3.869], [5.804, 8.208, 3.869], [3.869, 4.104, 3.869], [3.866, 5.468, 5.793], [1.932, 1.369, 5.808], [3.866, 0.002, 5.806], [1.932, 6.834, 5.813], [-0.003, 5.467, 5.795], [5.801, 1.369, 5.808], [-0.003, 0.004, 5.803], [5.801, 6.834, 5.813], [3.864, 4.104, 7.728], [-0.006, 9.562, 7.73], [-0.005, 4.104, 7.731], [3.863, 9.564, 7.739], [5.796, 8.214, 7.74], [1.928, 8.214, 7.74], [5.798, 2.72, 7.75], [1.93, 2.72, 7.75], [3.86, 5.556, 9.601], [-0.01, 5.554, 9.604], [-0.008, 10.848, 9.706], [3.861, 10.847, 9.721], [1.927, 1.268, 9.664], [5.795, 1.268, 9.664], [5.795, 6.924, 9.727], [1.925, 6.924, 9.727], [3.857, 4.09, 11.408], [-0.012, 4.086, 11.412], [5.789, 2.78, 11.454], [1.924, 2.78, 11.454], [7.727, 9.594, 11.787], [3.858, 9.592, 11.806], [5.792, 8.152, 11.796], [1.925, 8.152, 11.796], [7.728, 0.441, 13.425], [3.86, 5.158, 13.488], [7.729, 5.161, 13.492], [3.86, 0.397, 13.482], [1.927, 6.562, 13.645], [5.792, 6.562, 13.645], [5.784, 1.868, 13.643], [1.932, 1.868, 13.642], [-0.009, 9.563, 15.177], [3.859, 9.588, 15.416], [1.931, 4.11, 15.628], [5.788, 4.11, 15.629], [5.822, 0.427, 15.9], [1.897, 0.428, 15.899], [5.825, 7.808, 15.985], [1.899, 7.807, 15.986], [3.859, 2.294, 16.489], [3.86, 5.934, 16.508], [7.728, 2.308, 16.494], [-0.009, 5.916, 16.515], [1.938, 9.599, 18.094], [5.782, 9.598, 18.096], [1.929, 2.31, 18.208], [5.793, 2.31, 18.208], [1.928, 5.93, 18.254], [5.793, 5.93, 18.254], [-0.008, 0.448, 19.026], [-0.01, 7.794, 19.05], [-0.008, 4.116, 19.05], [3.86, 0.451, 19.03], [3.859, 7.789, 19.054], [3.861, 4.117, 19.046], [1.926, 0.453, 21.202], [1.924, 7.785, 21.201], [1.927, 4.12, 21.222], [5.796, 0.453, 21.202], [5.796, 7.785, 21.201], [5.795, 4.12, 21.222], [-0.007, 2.283, 21.241], [-0.008, 9.588, 21.265], [-0.008, 5.96, 21.262], [3.862, 2.283, 21.242], [3.861, 9.587, 21.269], [3.862, 5.961, 21.263], [1.925, 2.29, 23.425], [1.924, 9.579, 23.442], [1.925, 5.966, 23.41], [5.794, 2.29, 23.425], [5.794, 9.579, 23.441], [5.794, 5.966, 23.41]]}, "structure_relaxed_in_r2scan": {"lattice_angstrom": [[7.738, 0.0, 0.0], [0.0, 10.944, 0.0], [1.929, 3.66, 42.399]], "species": ["Ge", "Ge", "Ge", "Ge", "Ge", "Ge", "Ge", "Ge", "Ge", "Ge", "Zr", "Zr", "Zr", "Zr", "Zr", "Zr", "Ge", "Ge", "P", "P", "P", "P", "Al", "Al", "Al", "Al", "Al", "Al", "P", "P", "Al", "Al", "P", "P", "P", "P", "P", "P", "Al", "Al", "Al", "Al", "Al", "Al", "Al", "Al", "P", "P", "P", "P", "Al", "P", "Al", "P", "Al", "P", "Al", "P", "Al", "P", "Al", "P", "Al", "P", "Al", "P", "Al", "P", "Al", "P", "Al", "P", "Al", "P", "Al", "P", "Al", "P", "Al", "P", "Al", "P", "Al", "P", "Al", "P", "Al", "P", "Al", "P", "Al", "P", "Al", "P", "Al", "P", "Al", "P", "Al", "P", "Al", "P", "Al", "P", "Al", "P", "P", "P", "P", "P", "Al", "Al", "Al", "Al", "Al", "Al", "Al", "Al", "P", "P", "P", "P", "P", "P", "Al", "Al", "P", "P", "Al", "Al", "Al", "Al", "Al", "Al", "P", "P", "P", "P", "Ge", "Ge", "Zr", "Zr", "Zr", "Zr", "Zr", "Zr", "Ge", "Ge", "Ge", "Ge", "Ge", "Ge", "Ge", "Ge", "Ge", "Ge", "Zr", "Zr", "Zr", "Zr", "Zr", "Zr", "Ge", "Ge", "Ge", "Ge", "Ge", "Ge", "Ge", "Ge", "Ge", "Ge", "Ge", "Ge", "Zr", "Zr", "Zr", "Zr", "Zr", "Zr"], "cartesian_positions_angstrom": [[1.936, 0.436, -18.311], [5.805, 0.436, -18.312], [5.805, 7.747, -18.254], [1.936, 7.747, -18.254], [5.805, 4.08, -18.096], [1.936, 4.08, -18.097], [0.002, 0.44, -16.543], [3.871, 0.44, -16.543], [7.74, 7.805, -16.498], [3.871, 7.805, -16.498], [5.806, 2.286, -15.966], [1.936, 2.286, -15.967], [5.806, 5.936, -15.925], [1.936, 5.936, -15.926], [1.937, 9.577, -15.639], [5.806, 9.577, -15.639], [3.871, 4.114, -15.579], [0.002, 4.114, -15.579], [5.806, 7.346, -13.66], [1.936, 7.346, -13.66], [5.805, 1.086, -13.62], [1.936, 1.086, -13.621], [0.002, 10.627, -13.498], [3.871, 10.627, -13.498], [3.871, 5.864, -13.543], [7.74, 5.864, -13.543], [1.935, 2.716, -11.81], [5.804, 2.716, -11.81], [3.87, 4.153, -11.812], [7.739, 4.153, -11.812], [5.805, 8.231, -11.464], [1.936, 8.231, -11.464], [7.74, 9.545, -11.421], [3.87, 9.545, -11.421], [1.935, 1.464, -9.746], [5.804, 1.464, -9.746], [5.804, 6.748, -9.656], [1.935, 6.748, -9.656], [3.87, 5.388, -9.734], [7.739, 5.388, -9.734], [0.0, 11.031, -9.631], [3.87, 11.031, -9.631], [5.804, 8.204, -7.757], [1.935, 8.204, -7.757], [5.804, 2.742, -7.752], [1.935, 2.742, -7.752], [3.869, 4.094, -7.75], [7.738, 4.094, -7.75], [3.869, 9.591, -7.737], [0.0, 9.591, -7.737], [-0.0, -0.001, -5.797], [5.804, 6.846, -5.811], [0.0, 5.474, -5.816], [5.804, 1.368, -5.814], [3.869, -0.001, -5.797], [1.935, 6.847, -5.811], [3.869, 5.474, -5.816], [1.934, 1.367, -5.814], [1.935, 2.736, -3.869], [0.0, 9.576, -3.869], [1.935, 8.208, -3.869], [0.0, 4.104, -3.869], [5.804, 2.736, -3.869], [3.869, 9.576, -3.869], [5.804, 8.208, -3.869], [3.869, 4.104, -3.869], [3.869, 5.472, -1.935], [1.935, 1.368, -1.935], [3.869, 10.944, -1.935], [1.935, 6.84, -1.935], [0.0, 5.472, -1.935], [5.804, 1.368, -1.935], [0.0, 10.944, -1.935], [5.804, 6.84, -1.935], [5.804, 8.208, 0.0], [3.869, 4.104, 0.0], [5.804, 2.736, 0.0], [3.869, 9.576, 0.0], [1.935, 8.208, 0.0], [0.0, 4.104, 0.0], [1.935, 2.736, 0.0], [0.0, 9.576, 0.0], [0.0, 0.0, 1.935], [5.804, 6.84, 1.935], [0.0, 5.472, 1.935], [5.804, 1.368, 1.935], [3.869, 0.0, 1.935], [1.935, 6.84, 1.935], [3.869, 5.472, 1.935], [1.935, 1.368, 1.935], [1.935, 2.736, 3.869], [0.0, 9.576, 3.869], [1.935, 8.208, 3.869], [0.0, 4.104, 3.869], [5.804, 2.736, 3.869], [3.869, 9.576, 3.869], [5.804, 8.208, 3.869], [3.869, 4.104, 3.869], [3.868, 5.47, 5.797], [1.932, 1.376, 5.812], [3.868, 0.005, 5.814], [1.934, 6.84, 5.815], [-0.001, 5.47, 5.797], [5.804, 1.376, 5.812], [-0.001, 0.002, 5.816], [5.802, 6.84, 5.815], [3.867, 4.122, 7.738], [-0.002, 9.571, 7.753], [-0.002, 4.122, 7.74], [3.867, 9.57, 7.748], [5.802, 8.216, 7.752], [1.933, 8.216, 7.752], [5.801, 2.733, 7.757], [1.934, 2.733, 7.757], [3.867, 5.557, 9.634], [-0.002, 5.559, 9.635], [-0.002, 10.856, 9.743], [3.867, 10.86, 9.734], [1.93, 1.275, 9.654], [5.803, 1.275, 9.654], [5.801, 6.935, 9.742], [1.933, 6.935, 9.742], [3.866, 4.07, 11.424], [-0.003, 4.069, 11.424], [5.8, 2.755, 11.466], [1.933, 2.755, 11.466], [7.737, 9.62, 11.825], [3.867, 9.625, 11.809], [5.799, 8.182, 11.811], [1.935, 8.182, 11.811], [7.736, 0.39, 13.549], [3.866, 5.158, 13.5], [7.736, 5.157, 13.5], [3.866, 0.388, 13.545], [1.933, 6.56, 13.627], [5.8, 6.56, 13.628], [5.799, 1.872, 13.663], [1.933, 1.872, 13.663], [-0.003, 9.584, 15.602], [3.866, 9.583, 15.572], [1.931, 4.106, 15.643], [5.801, 4.106, 15.643], [5.796, 0.462, 15.924], [1.935, 0.462, 15.924], [5.797, 7.764, 15.977], [1.935, 7.764, 15.977], [3.866, 2.326, 16.506], [3.866, 5.911, 16.539], [7.735, 2.326, 16.505], [-0.004, 5.913, 16.536], [1.928, 9.562, 18.105], [5.802, 9.562, 18.105], [1.929, 2.279, 18.258], [5.801, 2.279, 18.258], [1.93, 5.917, 18.316], [5.801, 5.917, 18.316], [-0.004, 0.435, 18.984], [-0.004, 7.754, 19.012], [-0.004, 4.106, 18.996], [3.865, 0.437, 18.982], [3.865, 7.755, 19.008], [3.865, 4.105, 18.996], [1.931, 0.426, 21.169], [1.931, 7.748, 21.176], [1.93, 4.1, 21.192], [5.799, 0.426, 21.169], [5.799, 7.748, 21.175], [5.8, 4.1, 21.192], [-0.004, 2.258, 21.2], [-0.004, 9.555, 21.251], [-0.004, 5.939, 21.226], [3.865, 2.258, 21.199], [3.865, 9.555, 21.25], [3.865, 5.94, 21.225], [1.93, 2.289, 23.396], [1.93, 9.558, 23.433], [1.93, 5.936, 23.39], [5.8, 2.289, 23.396], [5.8, 9.558, 23.433], [5.8, 5.936, 23.39]]}}, {"contact_face": "(110)", "contact_strains_percent": [-1.5, -3.3], "area_angstrom2": 84.7, "formula": "Al49Ge36P56Zr24", "electron_barrier_eV": 0.9, "hole_barrier_eV": 1.36, "interface_energy_J_per_m2": 0.83, "k_mesh": [4, 2, 1], "largest_force_eV_per_angstrom": 0.104, "relaxation_settled": true, "thickest_mixed_layer_angstrom": 0.0, "contact_atoms": 60, "contact_atoms_over_3.6_angstrom_from_the_semiconductors": 35, "structure_from_the_learned_potential": {"lattice_angstrom": [[7.738, 0.0, 0.0], [0.0, 10.944, 0.0], [1.204, 4.402, 38.452]], "species": ["Ge", "Ge", "Ge", "Ge", "Ge", "Ge", "Ge", "Ge", "Ge", "Ge", "Ge", "Ge", "Zr", "Zr", "Zr", "Zr", "Zr", "Zr", "P", "P", "P", "P", "Al", "P", "P", "Al", "P", "Al", "Al", "Al", "P", "Al", "P", "P", "Al", "Al", "P", "P", "Al", "Al", "Al", "Al", "Al", "P", "P", "P", "P", "Al", "P", "Al", "P", "Al", "P", "Al", "P", "Al", "P", "Al", "P", "Al", "P", "Al", "P", "Al", "P", "Al", "P", "Al", "P", "Al", "P", "Al", "P", "Al", "P", "Al", "P", "Al", "P", "Al", "P", "Al", "P", "Al", "P", "Al", "P", "Al", "P", "Al", "P", "Al", "P", "Al", "P", "Al", "P", "Al", "P", "Al", "P", "Al", "P", "P", "P", "P", "P", "Al", "Al", "Al", "Al", "Al", "Al", "Al", "P", "Al", "P", "P", "P", "P", "P", "P", "P", "Zr", "Zr", "Zr", "Zr", "Zr", "Zr", "Ge", "Ge", "Ge", "Ge", "Ge", "Ge", "Ge", "Ge", "Ge", "Ge", "Ge", "Ge", "Zr", "Zr", "Zr", "Zr", "Zr", "Zr", "Ge", "Ge", "Ge", "Ge", "Ge", "Ge", "Ge", "Ge", "Ge", "Ge", "Ge", "Ge", "Zr", "Zr", "Zr", "Zr", "Zr", "Zr"], "cartesian_positions_angstrom": [[0.956, 10.225, -17.509], [1.036, 6.686, -17.498], [1.012, 2.893, -17.472], [5.89, 4.783, -16.83], [5.901, 1.044, -16.76], [5.875, 8.535, -16.715], [4.204, 6.606, -16.393], [4.254, 2.946, -16.303], [4.044, 10.255, -16.118], [1.492, 4.783, -15.772], [1.464, 1.026, -15.553], [1.458, 8.493, -15.426], [7.099, 6.604, -15.306], [7.119, 2.961, -15.212], [7.106, 10.328, -14.86], [3.997, 1.206, -14.25], [4.024, 8.259, -14.244], [3.88, 4.858, -14.256], [1.885, 2.859, -13.917], [1.894, 6.675, -13.621], [6.338, 1.392, -13.305], [5.675, 6.592, -13.145], [7.756, 5.084, -13.175], [3.816, 9.71, -11.941], [7.709, 9.613, -11.962], [1.868, 8.239, -11.7], [3.989, 4.12, -11.636], [5.801, 8.306, -11.535], [2.017, 2.854, -11.503], [5.868, 2.693, -11.422], [0.034, 4.065, -11.154], [7.735, 10.852, -9.872], [1.932, 1.286, -9.743], [1.989, 6.9, -9.716], [3.86, 10.874, -9.783], [3.918, 5.499, -9.703], [5.803, 1.257, -9.597], [5.785, 6.946, -9.593], [0.009, 5.634, -9.466], [1.934, 2.706, -7.781], [1.956, 8.222, -7.747], [5.803, 2.714, -7.712], [5.805, 8.264, -7.67], [0.024, 9.584, -7.812], [3.866, 9.597, -7.769], [3.868, 4.091, -7.779], [0.004, 4.1, -7.67], [0.014, -0.012, -5.838], [5.802, 6.836, -5.788], [0.007, 5.482, -5.764], [5.811, 1.354, -5.786], [3.865, 0.007, -5.812], [1.942, 6.842, -5.814], [3.866, 5.457, -5.818], [1.936, 1.373, -5.818], [1.935, 2.736, -3.869], [0.0, 9.576, -3.869], [1.935, 8.208, -3.869], [0.0, 4.104, -3.869], [5.804, 2.736, -3.869], [3.869, 9.576, -3.869], [5.804, 8.208, -3.869], [3.869, 4.104, -3.869], [3.869, 5.472, -1.935], [1.935, 1.368, -1.935], [3.869, 10.944, -1.935], [1.935, 6.84, -1.935], [0.0, 5.472, -1.935], [5.804, 1.368, -1.935], [0.0, 10.944, -1.935], [5.804, 6.84, -1.935], [5.804, 8.208, 0.0], [3.869, 4.104, 0.0], [5.804, 2.736, 0.0], [3.869, 9.576, 0.0], [1.935, 8.208, 0.0], [0.0, 4.104, 0.0], [1.935, 2.736, 0.0], [0.0, 9.576, 0.0], [0.0, 0.0, 1.935], [5.804, 6.84, 1.935], [0.0, 5.472, 1.935], [5.804, 1.368, 1.935], [3.869, 0.0, 1.935], [1.935, 6.84, 1.935], [3.869, 5.472, 1.935], [1.935, 1.368, 1.935], [1.935, 2.736, 3.869], [0.0, 9.576, 3.869], [1.935, 8.208, 3.869], [0.0, 4.104, 3.869], [5.804, 2.736, 3.869], [3.869, 9.576, 3.869], [5.804, 8.208, 3.869], [3.869, 4.104, 3.869], [3.859, 5.481, 5.773], [1.906, 1.384, 5.841], [3.854, 0.064, 5.732], [1.931, 6.864, 5.855], [0.017, 5.453, 5.821], [5.813, 1.389, 5.84], [-0.006, -0.004, 5.81], [5.812, 6.827, 5.792], [3.843, 4.035, 7.639], [3.866, 9.654, 7.621], [0.031, 4.058, 7.774], [7.706, 9.585, 7.757], [5.755, 8.243, 7.694], [5.811, 2.736, 7.817], [1.95, 8.258, 7.819], [1.929, 2.657, 7.881], [3.732, 5.506, 9.453], [0.047, 5.688, 9.475], [3.872, 11.054, 9.503], [5.725, 6.818, 9.551], [0.012, 10.914, 9.716], [1.958, 6.996, 9.816], [1.914, 1.342, 9.936], [5.844, 1.53, 9.949], [4.085, 9.262, 10.978], [3.23, 3.858, 11.082], [7.635, 9.365, 11.609], [7.54, 5.359, 11.813], [5.52, 3.685, 12.082], [5.641, 7.476, 12.117], [5.572, 10.923, 12.137], [2.437, 1.954, 12.714], [2.394, 5.545, 12.812], [2.38, 9.108, 12.82], [0.362, 11.064, 13.309], [0.324, 3.58, 13.382], [0.32, 7.324, 13.466], [5.31, 1.893, 14.065], [5.255, 5.517, 14.104], [5.293, 9.197, 14.23], [3.549, 11.019, 14.485], [3.588, 7.359, 14.527], [3.544, 3.693, 14.557], [0.822, 5.474, 15.225], [0.824, 9.246, 15.248], [0.86, 1.868, 15.352], [6.456, 3.7, 15.827], [6.469, 7.336, 15.834], [6.464, 11.025, 15.841], [3.369, 5.528, 16.613], [3.372, 9.192, 16.613], [3.383, 1.875, 16.631], [1.261, 3.702, 17.175], [1.269, 7.358, 17.168], [1.272, 10.987, 17.201], [6.246, 5.527, 17.878], [6.264, 9.18, 17.896], [6.232, 1.891, 17.887], [4.532, 3.719, 18.34], [4.543, 7.346, 18.315], [4.548, 11.004, 18.331], [1.767, 5.523, 19.052], [1.758, 9.158, 19.064], [1.769, 1.905, 19.05], [7.383, 3.706, 19.574], [7.39, 7.329, 19.616], [7.401, 11.038, 19.611], [4.309, 5.517, 20.413], [4.323, 9.159, 20.347], [4.32, 1.924, 20.4]]}, "structure_relaxed_in_r2scan": {"lattice_angstrom": [[7.738, 0.0, 0.0], [0.0, 10.944, 0.0], [1.207, 4.411, 38.41]], "species": ["Ge", "Ge", "Ge", "Ge", "Ge", "Ge", "Ge", "Ge", "Ge", "Ge", "Ge", "Ge", "Zr", "Zr", "Zr", "Zr", "Zr", "Zr", "P", "P", "P", "P", "Al", "P", "P", "Al", "P", "Al", "Al", "Al", "P", "Al", "P", "P", "Al", "Al", "P", "P", "Al", "Al", "Al", "Al", "Al", "P", "P", "P", "P", "Al", "P", "Al", "P", "Al", "P", "Al", "P", "Al", "P", "Al", "P", "Al", "P", "Al", "P", "Al", "P", "Al", "P", "Al", "P", "Al", "P", "Al", "P", "Al", "P", "Al", "P", "Al", "P", "Al", "P", "Al", "P", "Al", "P", "Al", "P", "Al", "P", "Al", "P", "Al", "P", "Al", "P", "Al", "P", "Al", "P", "Al", "P", "Al", "P", "P", "P", "P", "P", "Al", "Al", "Al", "Al", "Al", "Al", "Al", "P", "Al", "P", "P", "P", "P", "P", "P", "P", "Zr", "Zr", "Zr", "Zr", "Zr", "Zr", "Ge", "Ge", "Ge", "Ge", "Ge", "Ge", "Ge", "Ge", "Ge", "Ge", "Ge", "Ge", "Zr", "Zr", "Zr", "Zr", "Zr", "Zr", "Ge", "Ge", "Ge", "Ge", "Ge", "Ge", "Ge", "Ge", "Ge", "Ge", "Ge", "Ge", "Zr", "Zr", "Zr", "Zr", "Zr", "Zr"], "cartesian_positions_angstrom": [[0.964, 10.239, -17.48], [1.039, 6.655, -17.497], [1.021, 2.898, -17.481], [5.91, 4.77, -16.831], [5.906, 1.076, -16.751], [5.914, 8.498, -16.682], [4.221, 6.582, -16.388], [4.244, 2.954, -16.309], [4.128, 10.231, -16.164], [1.497, 4.786, -15.779], [1.465, 1.049, -15.554], [1.462, 8.485, -15.439], [7.099, 6.568, -15.276], [7.146, 2.963, -15.226], [7.154, 10.347, -14.886], [3.978, 1.159, -14.281], [4.013, 8.244, -14.229], [3.88, 4.837, -14.262], [1.916, 2.841, -13.903], [1.849, 6.646, -13.696], [6.31, 1.402, -13.307], [5.642, 6.611, -13.103], [7.525, 4.995, -13.148], [3.805, 9.736, -11.962], [7.698, 9.633, -11.974], [1.846, 8.228, -11.764], [4.011, 4.105, -11.628], [5.794, 8.341, -11.536], [2.038, 2.842, -11.506], [5.887, 2.684, -11.416], [0.054, 4.046, -11.126], [7.733, 10.854, -9.876], [1.927, 1.29, -9.735], [1.989, 6.914, -9.749], [3.852, 10.881, -9.781], [3.916, 5.495, -9.715], [5.798, 1.252, -9.591], [5.78, 6.953, -9.604], [0.007, 5.646, -9.479], [1.932, 2.714, -7.785], [1.954, 8.221, -7.764], [5.802, 2.719, -7.72], [5.807, 8.261, -7.675], [0.024, 9.589, -7.815], [3.865, 9.597, -7.77], [3.866, 4.1, -7.779], [0.001, 4.112, -7.674], [0.014, -0.01, -5.841], [5.801, 6.837, -5.788], [0.008, 5.482, -5.768], [5.81, 1.359, -5.788], [3.863, 0.009, -5.817], [1.942, 6.848, -5.821], [3.865, 5.459, -5.821], [1.935, 1.379, -5.82], [1.935, 2.736, -3.869], [0.0, 9.576, -3.869], [1.935, 8.208, -3.869], [0.0, 4.104, -3.869], [5.804, 2.736, -3.869], [3.869, 9.576, -3.869], [5.804, 8.208, -3.869], [3.869, 4.104, -3.869], [3.869, 5.472, -1.935], [1.935, 1.368, -1.935], [3.869, 10.944, -1.935], [1.935, 6.84, -1.935], [0.0, 5.472, -1.935], [5.804, 1.368, -1.935], [0.0, 10.944, -1.935], [5.804, 6.84, -1.935], [5.804, 8.208, 0.0], [3.869, 4.104, 0.0], [5.804, 2.736, 0.0], [3.869, 9.576, 0.0], [1.935, 8.208, 0.0], [0.0, 4.104, 0.0], [1.935, 2.736, 0.0], [0.0, 9.576, 0.0], [0.0, 0.0, 1.935], [5.804, 6.84, 1.935], [0.0, 5.472, 1.935], [5.804, 1.368, 1.935], [3.869, 0.0, 1.935], [1.935, 6.84, 1.935], [3.869, 5.472, 1.935], [1.935, 1.368, 1.935], [1.935, 2.736, 3.869], [0.0, 9.576, 3.869], [1.935, 8.208, 3.869], [0.0, 4.104, 3.869], [5.804, 2.736, 3.869], [3.869, 9.576, 3.869], [5.804, 8.208, 3.869], [3.869, 4.104, 3.869], [3.859, 5.481, 5.776], [1.906, 1.387, 5.84], [3.852, 0.063, 5.732], [1.929, 6.869, 5.851], [0.015, 5.456, 5.82], [5.814, 1.384, 5.836], [-0.005, -0.006, 5.817], [5.811, 6.833, 5.798], [3.855, 4.026, 7.632], [3.856, 9.659, 7.617], [0.027, 4.057, 7.767], [7.702, 9.595, 7.78], [5.744, 8.248, 7.705], [5.816, 2.733, 7.806], [1.946, 8.256, 7.824], [1.932, 2.658, 7.876], [3.712, 5.501, 9.433], [0.039, 5.674, 9.475], [3.845, 11.048, 9.506], [5.708, 6.812, 9.553], [0.017, 10.922, 9.744], [1.949, 6.972, 9.793], [1.914, 1.365, 9.936], [5.825, 1.541, 9.962], [4.035, 9.296, 11.011], [3.297, 3.89, 11.107], [7.673, 9.32, 11.648], [7.525, 5.345, 11.809], [5.572, 3.617, 12.11], [5.653, 7.49, 12.128], [5.635, 10.9, 12.119], [2.409, 1.966, 12.755], [2.377, 5.499, 12.878], [2.422, 9.143, 12.944], [0.372, 11.071, 13.372], [0.343, 3.6, 13.42], [0.338, 7.327, 13.455], [5.313, 1.864, 14.085], [5.296, 5.531, 14.1], [5.298, 9.191, 14.244], [3.558, 11.038, 14.518], [3.605, 7.348, 14.533], [3.6, 3.688, 14.561], [0.827, 5.487, 15.25], [0.802, 9.23, 15.274], [0.85, 1.877, 15.34], [6.44, 3.698, 15.823], [6.468, 7.341, 15.828], [6.448, 11.036, 15.858], [3.374, 5.521, 16.614], [3.364, 9.182, 16.607], [3.377, 1.89, 16.635], [1.253, 3.708, 17.18], [1.277, 7.359, 17.169], [1.267, 10.989, 17.183], [6.236, 5.518, 17.866], [6.252, 9.182, 17.884], [6.221, 1.896, 17.893], [4.525, 3.714, 18.339], [4.555, 7.342, 18.297], [4.543, 11.008, 18.317], [1.768, 5.528, 19.031], [1.764, 9.166, 19.046], [1.764, 1.911, 19.047], [7.378, 3.707, 19.582], [7.382, 7.328, 19.57], [7.397, 11.036, 19.582], [4.311, 5.517, 20.388], [4.33, 9.162, 20.32], [4.313, 1.908, 20.405]]}}, {"contact_face": "(010)", "contact_strains_percent": [2.1, -3.8], "area_angstrom2": 84.7, "formula": "Al55Ge36P56Zr25", "electron_barrier_eV": 0.59, "hole_barrier_eV": 1.67, "interface_energy_J_per_m2": 0.9, "k_mesh": [6, 2, 1], "largest_force_eV_per_angstrom": 0.067, "relaxation_settled": true, "thickest_mixed_layer_angstrom": 0.0, "contact_atoms": 61, "contact_atoms_over_3.6_angstrom_from_the_semiconductors": 37, "structure_from_the_learned_potential": {"lattice_angstrom": [[0.0, 5.472, 0.0], [-15.477, 0.0, 0.0], [6.991, 0.02, 40.509]], "species": ["Ge", "Ge", "Ge", "Ge", "Ge", "Ge", "Ge", "Ge", "Ge", "Ge", "Ge", "Zr", "Zr", "Zr", "Zr", "Zr", "Zr", "Ge", "Zr", "Al", "Al", "P", "P", "P", "P", "Al", "P", "P", "P", "Al", "Al", "P", "Al", "Al", "Al", "Al", "Al", "Al", "P", "P", "P", "P", "Al", "P", "Al", "P", "Al", "P", "Al", "P", "Al", "P", "Al", "P", "Al", "P", "Al", "P", "Al", "P", "Al", "P", "Al", "P", "Al", "P", "Al", "P", "Al", "P", "Al", "P", "Al", "P", "Al", "P", "Al", "P", "Al", "P", "Al", "P", "Al", "P", "Al", "P", "Al", "P", "Al", "P", "Al", "P", "Al", "P", "Al", "P", "Al", "P", "P", "P", "P", "P", "Al", "Al", "Al", "Al", "Al", "Al", "Al", "Al", "P", "P", "P", "P", "P", "P", "P", "Al", "P", "Al", "Al", "Al", "Al", "Al", "Al", "Al", "P", "P", "P", "P", "Zr", "Zr", "Zr", "Ge", "Zr", "Zr", "Zr", "Ge", "Ge", "Ge", "Ge", "Ge", "Ge", "Ge", "Ge", "Ge", "Ge", "Ge", "Zr", "Zr", "Zr", "Zr", "Zr", "Zr", "Ge", "Ge", "Ge", "Ge", "Ge", "Ge", "Ge", "Ge", "Ge", "Ge", "Ge", "Ge", "Zr", "Zr", "Zr", "Zr", "Zr", "Zr"], "cartesian_positions_angstrom": [[-7.081, 1.714, -16.364], [-14.799, 4.507, -16.297], [-12.224, 1.846, -16.282], [-9.66, 4.487, -16.272], [-2.0, 1.632, -16.162], [-4.415, 4.613, -15.99], [-0.65, 3.132, -14.636], [-13.523, 0.575, -14.57], [-5.725, 2.883, -14.568], [-8.345, 0.376, -14.52], [-10.946, 3.171, -14.347], [-8.317, 3.088, -14.043], [-0.638, 0.377, -13.994], [-10.932, 0.451, -13.955], [-3.204, 3.024, -13.862], [-13.566, 3.319, -13.75], [-5.831, 5.586, -13.676], [-3.22, 0.295, -13.531], [-13.579, 0.588, -11.865], [-0.926, 2.186, -11.79], [-5.872, 2.636, -11.741], [-11.634, 4.412, -11.782], [-0.005, 4.382, -11.771], [-7.698, 4.157, -11.736], [-4.128, 4.287, -11.738], [-9.892, 2.765, -11.671], [-5.794, 1.366, -9.721], [-1.891, 1.398, -9.715], [-9.684, 1.408, -9.707], [-7.749, 5.488, -9.759], [-3.839, 5.5, -9.732], [-13.57, 1.412, -9.524], [-11.612, 5.502, -9.603], [-0.019, 5.443, -9.573], [-5.806, 2.753, -7.779], [-1.947, 2.715, -7.748], [-9.642, 2.736, -7.739], [-13.533, 2.766, -7.635], [-7.737, 4.136, -7.793], [-3.857, 4.117, -7.792], [-11.586, 4.086, -7.725], [-0.01, 4.062, -7.689], [-11.588, 0.003, -5.791], [-13.536, 1.343, -5.771], [-7.725, -0.001, -5.815], [-9.657, 1.368, -5.81], [-3.877, -0.01, -5.817], [-5.8, 1.381, -5.831], [-0.014, 0.007, -5.785], [-1.949, 1.363, -5.808], [-9.673, 2.736, -3.869], [-11.608, 4.104, -3.869], [-5.804, 2.736, -3.869], [-7.738, 4.104, -3.869], [-1.935, 2.736, -3.869], [-3.869, 4.104, -3.869], [-13.542, 2.736, -3.869], [0.0, 4.104, -3.869], [-7.738, 0.0, -1.935], [-9.673, 1.368, -1.935], [-3.869, 0.0, -1.935], [-5.804, 1.368, -1.935], [0.0, 0.0, -1.935], [-1.935, 1.368, -1.935], [-11.608, 0.0, -1.935], [-13.542, 1.368, -1.935], [-5.804, 2.736, 0.0], [-7.738, 4.104, 0.0], [-1.935, 2.736, 0.0], [-3.869, 4.104, 0.0], [-13.542, 2.736, 0.0], [0.0, 4.104, 0.0], [-9.673, 2.736, 0.0], [-11.608, 4.104, 0.0], [-3.869, 0.0, 1.935], [-5.804, 1.368, 1.935], [0.0, 0.0, 1.935], [-1.935, 1.368, 1.935], [-11.608, 0.0, 1.935], [-13.542, 1.368, 1.935], [-7.738, 0.0, 1.935], [-9.673, 1.368, 1.935], [-1.935, 2.736, 3.869], [-3.869, 4.104, 3.869], [-13.542, 2.736, 3.869], [0.0, 4.104, 3.869], [-9.673, 2.736, 3.869], [-11.608, 4.104, 3.869], [-5.804, 2.736, 3.869], [-7.738, 4.104, 3.869], [-0.012, -0.002, 5.803], [-1.941, 1.368, 5.818], [-11.612, 0.009, 5.78], [-13.553, 1.363, 5.805], [-7.732, -0.001, 5.8], [-9.669, 1.361, 5.8], [-3.872, -0.007, 5.812], [-5.801, 1.367, 5.817], [-11.614, 4.093, 7.693], [-7.734, 4.093, 7.734], [-0.015, 4.095, 7.743], [-3.873, 4.098, 7.762], [-9.668, 2.737, 7.718], [-13.561, 2.738, 7.726], [-1.947, 2.72, 7.765], [-5.801, 2.72, 7.763], [-11.618, 5.521, 9.557], [-7.734, 5.453, 9.665], [-0.018, 5.454, 9.677], [-3.878, 5.44, 9.718], [-9.663, 1.369, 9.656], [-13.57, 1.375, 9.671], [-5.812, 1.347, 9.715], [-1.942, 1.349, 9.72], [-11.619, 4.12, 11.449], [-3.885, 4.005, 11.636], [-7.739, 4.103, 11.621], [-9.686, 2.767, 11.567], [-0.018, 4.11, 11.643], [-13.549, 2.767, 11.592], [-1.927, 2.685, 11.682], [-5.838, 2.673, 11.684], [-11.602, 0.116, 13.214], [-7.919, 5.43, 13.588], [-15.324, 5.446, 13.611], [-3.888, 5.283, 13.634], [-9.708, 1.555, 13.589], [-13.515, 1.551, 13.622], [-2.072, 1.362, 13.659], [-5.712, 1.351, 13.668], [-3.892, 2.795, 15.639], [-11.636, 0.963, 15.82], [-9.037, 3.143, 15.805], [-11.596, 3.765, 15.378], [-14.177, 3.136, 15.874], [-1.359, 0.32, 15.982], [-6.47, 0.325, 15.989], [-1.313, 3.076, 16.248], [-14.223, 0.399, 16.514], [-6.444, 3.076, 16.361], [-9.066, 0.456, 16.527], [-3.897, 5.578, 16.477], [-10.547, 4.398, 17.891], [-12.927, 1.945, 18.116], [-2.639, 1.802, 18.138], [-0.095, 4.464, 18.222], [-7.784, 1.808, 18.242], [-5.262, 4.452, 18.29], [-12.988, 4.616, 19.044], [-10.39, 1.755, 19.029], [-2.666, 4.514, 19.053], [-0.056, 1.767, 19.057], [-7.882, 4.516, 19.01], [-5.206, 1.758, 19.054], [-11.682, 0.43, 21.225], [-9.124, 3.14, 21.198], [-1.354, 0.395, 21.225], [-14.249, 3.167, 21.221], [-6.537, 0.397, 21.199], [-3.945, 3.151, 21.225], [-14.251, 0.422, 21.246], [-11.69, 3.162, 21.212], [-3.938, 0.419, 21.233], [-1.353, 3.142, 21.243], [-9.123, 0.392, 21.217], [-6.534, 3.151, 21.218], [-12.985, 1.837, 23.423], [-10.41, 4.448, 23.412], [-2.666, 1.78, 23.409], [-0.028, 4.502, 23.43], [-7.842, 1.783, 23.404], [-5.248, 4.561, 23.397]]}, "structure_relaxed_in_r2scan": {"lattice_angstrom": [[0.0, 5.472, 0.0], [-15.477, 0.0, 0.0], [6.978, 0.021, 40.514]], "species": ["Ge", "Ge", "Ge", "Ge", "Ge", "Ge", "Ge", "Ge", "Ge", "Ge", "Ge", "Zr", "Zr", "Zr", "Zr", "Zr", "Zr", "Ge", "Zr", "Al", "Al", "P", "P", "P", "P", "Al", "P", "P", "P", "Al", "Al", "P", "Al", "Al", "Al", "Al", "Al", "Al", "P", "P", "P", "P", "Al", "P", "Al", "P", "Al", "P", "Al", "P", "Al", "P", "Al", "P", "Al", "P", "Al", "P", "Al", "P", "Al", "P", "Al", "P", "Al", "P", "Al", "P", "Al", "P", "Al", "P", "Al", "P", "Al", "P", "Al", "P", "Al", "P", "Al", "P", "Al", "P", "Al", "P", "Al", "P", "Al", "P", "Al", "P", "Al", "P", "Al", "P", "Al", "P", "P", "P", "P", "P", "Al", "Al", "Al", "Al", "Al", "Al", "Al", "Al", "P", "P", "P", "P", "P", "P", "P", "Al", "P", "Al", "Al", "Al", "Al", "Al", "Al", "Al", "P", "P", "P", "P", "Zr", "Zr", "Zr", "Ge", "Zr", "Zr", "Zr", "Ge", "Ge", "Ge", "Ge", "Ge", "Ge", "Ge", "Ge", "Ge", "Ge", "Ge", "Zr", "Zr", "Zr", "Zr", "Zr", "Zr", "Ge", "Ge", "Ge", "Ge", "Ge", "Ge", "Ge", "Ge", "Ge", "Ge", "Ge", "Ge", "Zr", "Zr", "Zr", "Zr", "Zr", "Zr"], "cartesian_positions_angstrom": [[-7.035, 1.735, -16.374], [-14.755, 4.511, -16.259], [-12.214, 1.824, -16.296], [-9.618, 4.533, -16.329], [-1.995, 1.624, -16.103], [-4.363, 4.642, -16.024], [-0.624, 3.105, -14.622], [-13.494, 0.552, -14.571], [-5.703, 2.96, -14.624], [-8.349, 0.404, -14.553], [-10.935, 3.184, -14.448], [-8.279, 3.108, -14.001], [-0.614, 0.377, -13.97], [-10.912, 0.468, -13.909], [-3.186, 3.11, -13.873], [-13.528, 3.278, -13.728], [-5.817, 5.681, -13.769], [-3.204, 0.37, -13.484], [-13.546, 0.544, -11.882], [-0.885, 2.155, -11.78], [-5.937, 2.539, -11.778], [-11.647, 4.364, -11.763], [-0.007, 4.351, -11.786], [-7.746, 4.142, -11.73], [-4.261, 4.292, -11.776], [-9.967, 2.658, -11.718], [-5.822, 1.387, -9.692], [-1.898, 1.357, -9.732], [-9.699, 1.394, -9.705], [-7.744, 5.477, -9.76], [-3.898, 5.49, -9.771], [-13.579, 1.418, -9.553], [-11.617, 5.484, -9.606], [-0.02, 5.406, -9.593], [-5.812, 2.759, -7.773], [-1.96, 2.705, -7.778], [-9.644, 2.731, -7.75], [-13.544, 2.758, -7.641], [-7.746, 4.136, -7.782], [-3.864, 4.121, -7.805], [-11.594, 4.081, -7.719], [-0.021, 4.054, -7.69], [-11.59, 0.0, -5.797], [-13.542, 1.341, -5.77], [-7.728, 0.002, -5.819], [-9.663, 1.372, -5.807], [-3.879, -0.013, -5.831], [-5.801, 1.385, -5.822], [-0.026, 0.005, -5.794], [-1.955, 1.37, -5.814], [-9.673, 2.736, -3.869], [-11.608, 4.104, -3.869], [-5.804, 2.736, -3.869], [-7.738, 4.104, -3.869], [-1.935, 2.736, -3.869], [-3.869, 4.104, -3.869], [-13.542, 2.736, -3.869], [0.0, 4.104, -3.869], [-7.738, 0.0, -1.935], [-9.673, 1.368, -1.935], [-3.869, 0.0, -1.935], [-5.804, 1.368, -1.935], [0.0, 0.0, -1.935], [-1.935, 1.368, -1.935], [-11.608, 0.0, -1.935], [-13.542, 1.368, -1.935], [-5.804, 2.736, 0.0], [-7.738, 4.104, 0.0], [-1.935, 2.736, 0.0], [-3.869, 4.104, 0.0], [-13.542, 2.736, 0.0], [0.0, 4.104, 0.0], [-9.673, 2.736, 0.0], [-11.608, 4.104, 0.0], [-3.869, 0.0, 1.935], [-5.804, 1.368, 1.935], [0.0, 0.0, 1.935], [-1.935, 1.368, 1.935], [-11.608, 0.0, 1.935], [-13.542, 1.368, 1.935], [-7.738, 0.0, 1.935], [-9.673, 1.368, 1.935], [-1.935, 2.736, 3.869], [-3.869, 4.104, 3.869], [-13.542, 2.736, 3.869], [0.0, 4.104, 3.869], [-9.673, 2.736, 3.869], [-11.608, 4.104, 3.869], [-5.804, 2.736, 3.869], [-7.738, 4.104, 3.869], [-0.01, -0.002, 5.806], [-1.942, 1.367, 5.812], [-11.611, 0.006, 5.791], [-13.551, 1.367, 5.808], [-7.733, -0.002, 5.804], [-9.67, 1.365, 5.803], [-3.874, -0.008, 5.813], [-5.803, 1.371, 5.816], [-11.614, 4.097, 7.711], [-7.734, 4.102, 7.739], [-0.014, 4.101, 7.744], [-3.875, 4.1, 7.757], [-9.666, 2.738, 7.733], [-13.559, 2.738, 7.742], [-1.947, 2.724, 7.759], [-5.804, 2.725, 7.768], [-11.617, 5.51, 9.596], [-7.732, 5.462, 9.678], [-0.014, 5.455, 9.685], [-3.885, 5.449, 9.709], [-9.666, 1.372, 9.672], [-13.564, 1.373, 9.689], [-5.809, 1.364, 9.72], [-1.946, 1.35, 9.702], [-11.622, 4.095, 11.485], [-3.883, 4.077, 11.645], [-7.726, 4.105, 11.618], [-9.671, 2.755, 11.603], [-0.019, 4.073, 11.622], [-13.545, 2.722, 11.646], [-1.966, 2.707, 11.645], [-5.805, 2.695, 11.694], [-11.577, 0.066, 13.266], [-7.902, 5.405, 13.594], [-15.359, 5.39, 13.576], [-3.976, 5.224, 13.749], [-9.692, 1.526, 13.612], [-13.537, 1.488, 13.676], [-2.046, 1.328, 13.594], [-5.716, 1.437, 13.713], [-3.951, 2.946, 15.76], [-11.646, 0.958, 15.846], [-9.035, 3.208, 15.792], [-11.596, 3.736, 15.34], [-14.195, 3.142, 15.957], [-1.344, 0.367, 15.998], [-6.439, 0.361, 15.968], [-1.303, 3.097, 15.305], [-14.236, 0.428, 16.71], [-6.478, 3.128, 16.597], [-9.072, 0.528, 16.589], [-3.879, 5.701, 16.652], [-10.569, 4.415, 17.87], [-12.864, 1.972, 18.128], [-2.524, 1.946, 18.025], [-0.192, 4.352, 18.071], [-7.776, 1.81, 18.354], [-5.247, 4.492, 18.407], [-13.015, 4.597, 19.078], [-10.376, 1.755, 19.037], [-2.661, 4.577, 19.094], [-0.018, 1.74, 19.076], [-7.862, 4.531, 19.013], [-5.164, 1.783, 19.039], [-11.665, 0.425, 21.229], [-9.11, 3.166, 21.228], [-1.333, 0.431, 21.249], [-14.244, 3.175, 21.238], [-6.523, 0.416, 21.226], [-3.93, 3.171, 21.243], [-14.236, 0.432, 21.264], [-11.671, 3.179, 21.242], [-3.927, 0.451, 21.26], [-1.338, 3.16, 21.266], [-9.111, 0.41, 21.236], [-6.518, 3.158, 21.24], [-12.966, 1.848, 23.413], [-10.372, 4.459, 23.436], [-2.646, 1.822, 23.449], [-0.02, 4.516, 23.463], [-7.838, 1.775, 23.421], [-5.225, 4.576, 23.443]]}}], "notes_on_the_results": {"notes": ["in cell 3 the two interfaces together are rich in the semiconductor's anions, as the search could choose among a face's endings and add atoms; a real contact with fewer to draw on could have another barrier", "the search could add or remove atoms at the chemical potentials given, as if from a reservoir, and the interface energy includes what that gained; had the two crystals been their only source, with pure elements left over, the same cells would give 1.50 J/m², or less if those elements reacted in turn"]}, "run_times": ["structure search with the learned potential PET-MAD, 6 runs (165 to 182 atoms): 501 to 1,007 s each on 16 vCPUs (AMD EPYC, Intel Xeon).", "r²SCAN relaxation in our DFT code, 4 runs (165 to 182 atoms): 113 to 361 s each on 16 vCPUs (AMD EPYC).", "r²SCAN single point in our DFT code (182 atoms): 719 s on 16 vCPUs (AMD EPYC).", "r²SCAN single point in our DFT code, 3 runs (165 to 180 atoms): 84 to 147 s each on 16 vCPUs (AMD EPYC)."]}